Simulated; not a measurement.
{"formula": "BaTiV2O8", "space_group": "C2/m", "property": "large polarons", "method": {"name": "r²SCAN, by Fröhlich's model and Feynman's solution of it, from the band masses, the Born charges and the vibrations at Γ", "program": "dft", "known_error": "In our tests on six simple semiconductors and halides, the electrons' coupling lay within 20% of the value that follows from measurements in five (listed by Devreese, arXiv:cond-mat/0004497) and was half of it in CuCl (whose measured phonon we took from memory), and holes, edges of d or f bands and compounds of Pb, Bi or Po weren't tested."}, "notes": ["Masses are in electron masses, at the polar phonons' energy from each band edge, and α is the Fröhlich coupling. The model leaves out short-range forces, which can trap a carrier whatever its α.", "Here k is in the reciprocal vectors of the cell that is given.", "The remaining notes are on the crystal's structure and ground state.", "In our tests on thirteen oxides of pentavalent V, the gap in r²SCAN was from 13% narrower than the measured one to 30% wider, and more often wider."], "values": {"electron_frohlich_coupling": 3.27, "electron_polaron_binding_meV": 234, "electron_polaron_mass_m_e": 2.9, "hole_frohlich_coupling": 5.0, "hole_polaron_binding_meV": 372, "hole_polaron_mass_m_e": null, "mean_longitudinal_polar_phonon_meV": 70}, "structure": {"cell": {"a": 8.729, "b": 5.576, "c": 7.579, "beta": 93.56}, "sites": [["Ba", "2a", 0, 0, 0], ["Ti", "2c", 0, 0, 0.5], ["V", "4i", 0.369, 0, 0.7093], ["O", "4i", 0.2172, 0, 0.5583], ["O", "4i", 0.3131, 0, 0.9141], ["O", "8j", 0.0224, 0.2419, 0.3158]], "relaxed_in": "r²SCAN", "starting_structure": "a guess, made by putting other elements into another crystal's structure, and relaxing or resizing it with learned potentials"}, "ground_state": {"method": "r²SCAN", "program": "dft", "energy_above_hull_meV_per_atom": 0, "magnetic_order": "none"}, "notes_on_the_results": {"notes": ["ε∞ is 4.15 and ε₀ is 20.3, and 1/ε∞ − 1/ε₀, as a mean over directions, is 0.189. The longitudinal polar modes that screen most lie between 36 and 121 meV. One mean stands for them only roughly.", "Electrons, at Γ: the conductivity mass is 1.3, and α uses ⟨√m⟩² = 1.4. Summed over the polar modes, α is 3.27, and with a mean phonon of 68 meV the length √(ħ/2mω) is 6.4 Å. The polaron is bound by 234 meV, and its mass is 2.9. With the band's anisotropy, the coupling adds to the polaron's mass, to first order, as α = 3.85 would in a round band. By direction and band, the masses run from about 0.68 to 6.1 or more, so one mass stands for them only roughly. The band is no ellipsoid, and by a rough estimate its warping could change the polaron's mass by a tenth to a fifth.", "Holes, at a point near k = (0.2, 0, −0.36): the conductivity mass is 3.0, and α uses ⟨√m⟩² = 3.2. Summed over the polar modes, α is 5.00, and with a mean phonon of 69 meV the length √(ħ/2mω) is 4.1 Å. The polaron is bound by 372 meV, and its mass is 16. With the band's anisotropy, the coupling adds to the polaron's mass, to first order, as α = 6.26 would in a round band. By direction and band, the masses run from about 1.3 to 11 or more, so one mass stands for them only roughly. The polaron's mass counts as no value, since at so strong a coupling it rises steeply with any error in α, and the carrier may trap itself.", "Each band within 0.12 eV of an edge is calculated out to 0.4 Å⁻¹ from it, and interpolated smoothly between the calculated directions. The conductivity mass is from the carriers' mean squared speed in those bands, by Boltzmann's weights. Their kT is set to two fifths of the phonons' energy, so that a parabolic band's current would be carried at that energy.", "For the coupling and the range of masses, a band is taken as a parabola in each direction, which understates α and the polaron's mass where it flattens further out. Where it doesn't reach the phonons' energy, the parabola is fitted where it comes nearest to that, and is rough. In the coupling, a split-off band counts by its Boltzmann factor at 300 K, or is left out if it's over 0.04 eV away and flat in some direction. A polaron's mass is the conductivity mass times the factor that Feynman's whole solution gives for the ellipsoid that best fits its band."]}, "run_times": {"this_property": ["r²SCAN DFPT Γ-point phonons, permittivity and Born charges with their ground state (12 atoms, 84 k-points, further k-points of its own for the field's response): 53 s on 16 vCPUs (Intel Xeon).", "r²SCAN single point with band energies, 2 runs (12 atoms, 48 k-points): 8 s (bands at 197 k-points) and 9 s (bands at 105 k-points) on 16 vCPUs.", "r²SCAN single point with band energies (12 atoms, 48 k-points, bands at 1 k-point): 9 s on 4 vCPUs (Intel Xeon).", "Together these used 19 vCPU-minutes."]}}